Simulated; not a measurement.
{"property": "adsorption energy", "adsorbate": "N", "adsorbate_name": "nitrogen atom", "adsorbate_formula": "N", "surface": "a free monolayer of WS₂", "series": ["Adsorption of single atoms on a free monolayer of WS₂, changing the element", "Adsorption of NHx on a free monolayer of WS₂, changing the number of H", "Adsorption of N on layered materials, changing the material"], "definition": "The energy of the slab with one adsorbate, less those of the relaxed clean slab and the free adsorbate, so that a negative one means binding. It has no zero-point, thermal or spin–orbit term.", "method": "Plane-wave PAW DFT, with a dipole correction and Gaussian smearing of 0.01 eV, extrapolated to none. r²SCAN+rVV10 relaxed the slabs at a cutoff of 570 eV with a shifted 2×2 mesh. rev-vdW-DF2, RPBE-D3, HSE06-D3 and ωB97M-V are self-consistent single points on those structures, at 510 eV (570 for ωB97M-V). D3 is the dftd3 library's, with zero damping for RPBE and Becke–Johnson damping for HSE06. The free adsorbate is in a box, at Γ. The DFT code's cutoffs are the middle of a smooth edge, and its single points have its search for lower electronic states. Its runs with the adsorbate are spin-polarised, with the total moment held.", "slab": "The sheet has the bulk crystal's lattice, and one atom is held so that it can't drift. Its cell has 32 S and 16 W, and one adsorbate on one side, which is 0.72 per nm².", "search": "The learned potential PET-MAD with D3 proposed poses from 64 starts and 8 further moves, and a second search proposed other sites for a product. DFT took a few steps in 12 trials, starting with 1 or 3 unpaired electrons, and went on to relax 4. The search didn't look for reactions with the surface or for sites beneath it, which may lie lower. Starts were put in contact, so a barrier may lie between the gas and a structure here.", "known_errors": "Against 9 measured energies of hydrocarbons, N₂ and CO on graphite or graphene, r²SCAN+rVV10 passed our check. It missed them by 0.01 eV on average (3% of their mean), and changes between like cases by 0.02 eV (7%). The other methods' errors in the energies were 6% in rev-vdW-DF2 and 6% in RPBE-D3. None of those adsorbates was a radical or a reactive fragment, so this case counts as unchecked. In 76 adsorptions of molecules on silicon and, less often, its oxide and nitride, mostly weak ones, the mean differences from our values corrected to CCSD(T) were 8% (0.05 eV) for r²SCAN+rVV10, 10% for rev-vdW-DF2, 12% for ωB97M-V, 15% for RPBE-D3 and 17% for HSE06-D3. In 70 random cases, two searches that were at least as thorough as this one differed by over 0.05 eV in five (by up to 1.2 eV, or about 50%), and in a sixth only one of them found a minimum with the molecule whole. So a lower structure is missed in a few per cent or more. In 25 cases, 1.3 to 2 times the area moved the energy by 0.02 eV on average (1%), and 0.19 at most. In 27 cases on nine crystalline faces, a slab half as thick again moved it by 0.01 eV on average (1%) and 0.08 at most, but on rutile TiO₂(110) the thickness moved it by up to 0.3 eV (12%).", "adsorption_energy_eV": {"r²SCAN+rVV10": -0.99, "rev-vdW-DF2": -1.48, "RPBE-D3": -0.89, "HSE06-D3": -0.91, "ωB97M-V": -0.75}, "agreement": "The 5 functionals agree on the sign. They span 0.73 eV, or 74% of r²SCAN+rVV10's value.", "the_same_from_half_of_N2_eV": {"r²SCAN+rVV10": 3.8, "rev-vdW-DF2": 3.68, "RPBE-D3": 4.17, "HSE06-D3": 4.0, "ωB97M-V": 4.25}, "lower_product_from_another_start": {"about": "So in r²SCAN+rVV10 the whole adsorbate is at best metastable. The barrier to this wasn't calculated and may be high, and other products may lie lower.", "binding": "It has become NS (with S from the slab, bonded to the surface's W). Within the slab 3 S–W bonds opened.", "energy_from_the_same_zero_eV": {"r²SCAN+rVV10": -2.68, "rev-vdW-DF2": -3.13, "RPBE-D3": -2.85, "HSE06-D3": -2.52, "ωB97M-V": -2.58}}, "in_r²SCAN+rVV10": {"geometry": {"about": "A bond here is a distance within 0.4 Å of the sum of two covalent radii, or 0.3 Å with H.", "binding": "It is bonded to 3 W of the surface.", "bonds_to_the_surface": {"adsorbate N to surface W (which had bonds to 6 S)": {"ang": [1.96, 1.96, 1.96], "bond_index_ICOBI": [0.71, 0.71, 0.71]}}, "height_of_its_lowest_N_over_the_outermost_S_ang": -1.58, "largest_move_in_the_slab_but_for_H_ang": {"S": 0.18}, "shortest_distance_to_its_periodic_images_ang": 12.68}, "parts_of_the_energy_eV": {"straining_the_slab": 1.12, "joining_the_two_in_those_shapes": -2.11}, "rVV10's_term_within_the_whole_eV": -0.16, "bader_charges_e": {"net_on_the_adsorbate's_atoms": -1.09, "at_its_closest_bonds_before_and_after": {"surface W (which had bonds to 6 S)": [1.46, 1.68]}}, "shift_of_the_vacuum_level_on_adsorption_eV": 0.0, "moments_muB": {"free_adsorbate": 3.0, "clean_slab": 0.0, "slab_with_the_adsorbate": 1.0, "of_which_on_the_adsorbate_by_hirshfeld": 0.51, "largest_on_an_atom_of_the_slab": {"S": 0.08}}, "vibrations": {"about": "Harmonic and unscaled. The slab is fixed. Modes against the surface are rough, and those under 100 cm⁻¹ aren't listed.", "adsorbed_per_cm": [837, 837, 429], "change_of_zero_point_energy_on_adsorption_eV": 0.13}, "other_relaxed_structures": [{"binding": "It is bonded to 1 S of the surface.", "closest_bonds": ["adsorbate N to surface S (which had bonds to 3 W), 1.54 Å"], "energy_from_the_same_zero_eV": -0.91}, {"binding": "It is bonded to 1 S and 2 W of the surface. Within the slab 2 S–W bonds opened.", "closest_bonds": ["adsorbate N to surface W (which had bonds to 6 S), 2.13 Å", "adsorbate N to surface W (which had bonds to 6 S), 2.13 Å"], "energy_from_the_same_zero_eV": -0.75}], "structure": {"about": "In Å, from the slab's nearest atom, with z along the outward normal.", "cell_ang": [[12.682, 0.0, 0.0], [-6.341, 10.983, 0.0], [0.0, 0.0, 20.0]], "adsorbate": ["N 1.70 0.98 0.00"], "nearest_atoms_of_the_slab": ["W 0.00 0.00 0.00", "W 3.40 0.00 0.00", "W 1.70 2.94 0.00", "S 3.38 1.95 -1.59", "S 0.02 1.95 1.59", "S 0.02 1.95 -1.59", "S 1.70 -0.96 -1.59", "S 1.70 -0.96 1.59", "S 3.38 1.95 1.59", "W -1.52 2.84 0.00", "W 1.70 -2.74 0.00", "W 4.92 2.84 0.00"]}}, "orbital_levels_from_the_vacuum_eV": {"about": "A thin slab's edges differ from a thick crystal's, and may be those of either face. An empty level within 1.2 eV of the vacuum is left out.", "r²SCAN+rVV10": {"clean_slab_over_the_whole_zone": {"highest_filled": -5.95, "lowest_empty": -3.98}, "free_adsorbate": {"highest_filled": -8.85, "lowest_empty": -3.11}, "clean_slab_on_the_mesh": {"highest_filled": -6.01, "lowest_empty": -3.9}, "with_the_adsorbate_on_the_mesh": {"highest_filled": -5.64, "lowest_empty": -4.19, "shares_of_those_on_the_adsorbate": [0.34, 0.39]}}, "HSE06": {"clean_slab_over_the_whole_zone": {"highest_filled": -6.12, "lowest_empty": -3.79}, "free_adsorbate": {"highest_filled": -9.79, "lowest_empty": -2.74}, "clean_slab_on_the_mesh": {"highest_filled": -6.19, "lowest_empty": -3.69}, "with_the_adsorbate_on_the_mesh": {"highest_filled": -6.06, "lowest_empty": -3.88, "shares_of_those_on_the_adsorbate": [0.32, 0.38]}}}, "runs_below": "They are those on the slab with its adsorbate, and any that ran out of memory. The references' had like inputs, and are left out with their warnings. The first steps were stopped after six on purpose, which the DFT code can call a failure.", "run_times": ["search for poses with the learned potential PET-MAD-S 1.6.0 and D3 (49 atoms): 129 s on 16 vCPUs (Intel Xeon).", "r²SCAN+rVV10 first steps from several poses in the DFT code, 3 runs (49 atoms): 480 to 563 s each on 8 vCPUs (AMD EPYC).", "r²SCAN+rVV10 relaxation, 2 runs (49 atoms): 174 to 189 s each on 8 vCPUs (AMD EPYC).", "relaxations with a learned potential, and not DFT (49 atoms): 4 s on one shared H100.", "r²SCAN+rVV10 forces at displaced structures, for vibrations, in the DFT code (49 atoms): 401 s on 8 vCPUs (AMD EPYC).", "r²SCAN+rVV10 single point, 4 runs (49 atoms): 170 to 337 s each on 8 vCPUs (AMD EPYC).", "rev-vdW-DF2 and RPBE single points, 2 runs (49 atoms): 219 to 275 s each on 8 vCPUs (AMD EPYC).", "HSE06 single point, 2 runs (49 atoms): 21 to 44 s each on one H200.", "ωB97M-V single point, 2 runs (49 atoms): 61 to 140 s each on one H200."]}